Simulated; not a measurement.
{"formula": "VRh2Cu", "space_group": "Pmmn", "property": "optical response and colour of a metal", "method": {"name": "r²SCAN", "program": "dft", "known_error": "In our tests on 21 metals, its reflectance near 633 nm missed the measured one by 4 percentage points in the median, but by 19 to 28 in copper, TiN and AuAl₂, and in an earlier test by 38 in VN."}, "notes": ["The spectrum is that of independent particles, without local fields or spin–orbit coupling. The free electrons' damping isn't calculated, but taken as 0.1 eV. The transitions between bands are smeared by 0.1 eV, and their lifetimes, which would smooth peaks and dips, are left out.", "A reflectance is a flat surface's at normal incidence, and the colour is that of its mirror reflection in daylight. They and ε are means over polarisations. The film is free-standing and has that mean ε, and the sunlight is AM1.5G. The sphere is far smaller than the wavelength, and a value for a range is a mean over photon energy.", "r²SCAN puts the filled d bands of Cu too high, so any transitions from them begin too low, in a true metal by some tenths of an eV.", "The lowest plasmon is taken as the first energy at which ε₁ rises through zero with an ε₂ under 2, or under 5 if that zero is sharp. The strongest peak of energy loss can lie far higher. Over 8 eV ε₁ often grazes zero, so the plasmon can be many eV wide, and another zero could have counted. Its energy hasn't been tested against measurement."], "structure": {"origin_choice": 2, "cell": {"a": 4.221, "b": 5.64, "c": 4.346}, "sites": [["V", "2a", 0.25, 0.25, 0.1991], ["Rh", "4e", 0.25, 0.0013, 0.7074], ["Cu", "2b", 0.25, 0.75, 0.1988]], "relaxed_in": "r²SCAN", "starting_structure": "a calculated one from the Alexandria database"}, "values": {"unscreened_plasma_energy_of_free_electrons_eV": 3.26, "least_unscreened_plasma_energy_over_polarisations_eV": 2.96, "polarisation_of_plasmon_and_onset": "along a", "lowest_plasmon_eV": 9.23, "interband_onset_eV": null, "reflectance_percent": {"450 nm": 70, "550 nm": 67, "633 nm": 65, "650 nm": 65}, "permittivity_at_633_nm": {"ε1": 4.0, "ε2": 46}, "interband_ε2": {"0.5 eV": 57, "0.75 eV": 57, "1 eV": 59, "1.25 eV": 49, "1.5 eV": 51, "2 eV": 45, "3 eV": 25, "5 eV": 7.3}, "colour_CIELAB": {"L*": 85, "a*": -1, "b*": -3, "C*": 3}, "sunlight_absorbed_by_an_opaque_piece_percent": 34, "daylight_through_a_10_nm_film_percent": 8, "width_of_hyperbolic_range_eV": 0.0, "absorption_of_a_small_sphere_in_water_um2_per_um3": {"400 to 700 nm": 6.6, "700 to 1350 nm": 2.5}, "mean_interband_ε2_from_800_to_2500_nm": 54}, "ground_state": {"method": "r²SCAN", "program": "dft", "energy_above_hull_meV_per_atom": 0, "magnetic_order": "none"}, "notes_on_the_results": {"notes": ["The free electrons' plasma energy is 3.26 eV (3.7 along a, 3.0 along b and 3.0 along c). The plasmon is given for light polarised along a, where the crystal conducts best. That polarisation's ε₁ first rises through zero at 0.59 eV, but with an ε₂ of 75 that is too damped to count as a plasmon. The lowest zero that is sharp, or has little loss, is the plasmon at 9.23 eV.", "For light polarised along a, the ε₂ of the transitions between bands is already over 1 at 0.3 eV, the lowest energy that is looked at, so no onset is given. A clear window, in which it stays under 1 just above the plasmon, is looked for only where the plasmon lies under 5 eV.", "At 633 nm, by axis, ε is 8.2 + 44i along a, 4.7 + 48i along b and −0.84 + 46i along c. Depending on the polarisation, it reflects 63% along a, 65% along b and 66% along c, a contrast of 3 points.", "The absorption of a small sphere of it in water has no strong, clear peak between 0.5 and 5 eV, but rises to 66 μm² per μm³ by 5 eV. The sphere's plasmon needs ε₁ near −3.5 and a small ε₂.", "From 1.84 eV to 2.16 eV, ε₁ is negative for one polarisation and positive for another, and that is the widest of several such stretches. But to count as hyperbolic it has to be larger in size than ε₂ in both, and no such range is 0.05 eV wide. Within that stretch it comes nearest at 2.04 eV, where ε is 6.8 + 45i along a, 3.0 + 45i along b and −0.95 + 44i along c."]}, "run_times": {"this_property": ["r²SCAN single point with independent-particle optics (8 atoms, 588 k-points, 294-point k-mesh for the optics, 132 bands, k·p interpolation between the k-points): 97 s on 4 vCPUs (AMD EPYC)."]}}